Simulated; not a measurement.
{"formula": "PdAl", "space_group": "Pm-3m", "property": "surface energy and work function", "of": {"face": "(1 1 1)", "termination": "half a plane of Pd, with Al at 0.88 Å beneath it as cut"}, "method": {"name": "r²SCAN on a slab", "program": "dft", "known_error": "In our r²SCAN tests, work functions were 0.2 eV too low on average and up to 0.7 (37 faces of 16 crystals), and five elements' mean surface energies within 21% of measurement; compounds' are untested."}, "notes": ["The surface stress is rough: in our test on one face of a metal, it went from 0.8 to 1.9 N/m with the mesh and the thickness.", "The cut leaves half of one plane on each side, and a face that ends in a whole plane can have very different values.", "The cut breaks 37.2 Pd–Al (2.64 Å), 18.6 Al–Al (3.05 Å) and 18.6 Pd–Pd (3.05 Å) bonds per nm², for the two new faces together.", "The slab is bare and stoichiometric. A learned potential (PET-OMat) chose its cut and starting positions, from which r²SCAN relaxed it. A reconstruction may have been missed, and no other thickness was tried.", "The remaining notes are on the crystal's structure and ground state.", "A real form can lie above another if it is made at high pressure or temperature. DFT can also misrank two forms, as r²SCAN puts rutile above anatase, and hcp Co above bcc."], "structure": {"cell": {"a": 3.052}, "sites": [["Pd", "1a", 0, 0, 0], ["Al", "1b", 0.5, 0.5, 0.5]], "relaxed_in": "r²SCAN", "starting_structure": "a calculated one from the Materials Project", "slab": {"atoms": 36, "thickness_A": 15.9, "surface_cell": {"a": 4.32, "b": 7.47, "gamma": 90.0}}}, "values": {"surface_energy_J_per_m2": 1.56, "work_function_eV": 4.53, "tensile_surface_stress_averaged_over_directions_N_per_m": 2.4, "outer_atoms_move_out_from_slab_middle_A": {"Pd": -0.33}}, "ground_state": {"method": "r²SCAN", "program": "dft", "energy_above_hull_meV_per_atom": 35, "magnetic_order": "none"}, "notes_on_the_results": {"notes": ["Another cut of this face gives 1.63 J/m², as the mean of its two sides.", "The remaining notes are on the crystal's structure and ground state.", "The crystal lies 35 meV per atom above another structure of this formula, one from the Materials Project in space group P2_13."]}, "run_times": {"this_property": ["The learned potential PET-OMat, first guess at the structure, which DFT may not use (2 atoms): 6 s on 4 vCPUs (Intel Xeon).", "The learned potential PET-OMat, screening and relaxations of candidate slabs, 3 runs (at most 112 atoms): from 21 s (1 face) to 71 s (7 faces) on 16 vCPUs, summing to 1.9 min.", "r²SCAN relaxation in a fixed cell (14 atoms, 108 k-points, cell with vacuum, 4 steps): 42 s on 4 vCPUs (Intel Xeon Platinum 8488C).", "r²SCAN relaxation in a fixed cell, 5 runs (cell with vacuum): from 7 s (20 atoms, 81 k-points, 4 steps) to 25 s (36 atoms, 45 k-points, 5 steps) on 16 vCPUs (AMD EPYC), summing to 74 s.", "r²SCAN single point, 8 runs: from 11 s (2 atoms, 7,128 k-points) to 90 s (14 atoms, 234 k-points, cell with vacuum) on 4 vCPUs, summing to 4.0 min.", "r²SCAN single point, 4 runs (cell with vacuum): from 13 s (20 atoms, 169 k-points) to 28 s (36 atoms, 104 k-points) on 16 vCPUs (AMD EPYC), summing to 73 s.", "Together these used 89 vCPU-minutes.", "These runs were for 6 cuts of its faces together."]}}